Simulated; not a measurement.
{"formula": "NbVZn4", "space_group": "F-43m", "property": "optical response and colour of a metal", "method": {"name": "r²SCAN", "program": "dft", "known_error": "In our tests on 21 metals, its reflectance near 633 nm missed the measured one by 4 percentage points in the median, but by 19 to 28 in copper, TiN and AuAl₂, and in an earlier test by 38 in VN."}, "notes": ["The spectrum is that of independent particles, without local fields or spin–orbit coupling. The free electrons' damping isn't calculated, but taken as 0.1 eV. The transitions between bands are smeared by 0.1 eV, and their lifetimes, which would smooth peaks and dips, are left out.", "A reflectance is a flat surface's at normal incidence, and the colour is that of its mirror reflection in daylight. They and ε are means over polarisations. The film is free-standing and has that mean ε, and the sunlight is AM1.5G. The sphere is far smaller than the wavelength, and a value for a range is a mean over photon energy.", "These are the figures of the magnetic order that is given, and can change much with that order. The plasma energy and colour can be far off if the moments are false.", "The lowest plasmon is taken as the first energy at which ε₁ rises through zero with an ε₂ under 2, or under 5 if that zero is sharp. The strongest peak of energy loss can lie far higher. Over 8 eV ε₁ often grazes zero, so the plasmon can be many eV wide, and another zero could have counted. Its energy hasn't been tested against measurement.", "The remaining notes are on the crystal's structure and ground state.", "r²SCAN can give a metal moments that are too large, or that the real one lacks, and can choose the wrong order."], "values": {"unscreened_plasma_energy_of_free_electrons_eV": 2.85, "lowest_plasmon_eV": 15.76, "interband_onset_eV": null, "reflectance_percent": {"450 nm": 56, "550 nm": 55, "633 nm": 57, "650 nm": 57}, "permittivity_at_633_nm": {"ε1": 3.7, "ε2": 28}, "interband_ε2": {"0.5 eV": 50, "0.75 eV": 49, "1 eV": 32, "1.25 eV": 25, "1.5 eV": 28, "2 eV": 27, "3 eV": 17, "5 eV": 7.5}, "colour_CIELAB": {"L*": 79, "a*": 1, "b*": 0, "C*": 1}, "sunlight_absorbed_by_an_opaque_piece_percent": 43, "daylight_through_a_10_nm_film_percent": 18, "absorption_of_a_small_sphere_in_water_um2_per_um3": {"400 to 700 nm": 12, "700 to 1350 nm": 4.4}, "mean_interband_ε2_from_800_to_2500_nm": 37}, "structure": {"cell": {"a": 6.994}, "sites": [["Nb", "4a", 0, 0, 0], ["V", "4c", 0.25, 0.25, 0.25], ["Zn", "16e", 0.6247, 0.6247, 0.6247]], "relaxed_in": "r²SCAN", "starting_structure": "a calculated one from the Alexandria database"}, "ground_state": {"method": "r²SCAN", "program": "dft", "energy_above_hull_meV_per_atom": 60, "magnetic_order": "ferrimagnetic"}, "notes_on_the_results": {"notes": ["The mean ε₁ first rises through zero at 0.36 eV, but with an ε₂ of 45 that is too damped to count as a plasmon. The lowest zero that is sharp, or has little loss, is the plasmon at 15.76 eV.", "Up to 8 eV, the mean ε₂ of the transitions between bands has local peaks of 53 at 0.6 eV and 16 at 6.2 eV. It is already over 1 at 0.3 eV, the lowest energy that is looked at, so no onset is given. A clear window, in which it stays under 1 just above the plasmon, is looked for only where the plasmon lies under 5 eV.", "Between 0.5 and 5 eV, a small sphere of it in water absorbs with its most prominent peak at 4.28 eV, where its cross-section for each volume is 52 μm² per μm³ and ε is −0.15 + 7.2i. The sphere's plasmon needs ε₁ near −3.5 and a small ε₂."]}, "run_times": {"this_property": ["r²SCAN single point with independent-particle optics (6 atoms, 1,024 k-points, 75 bands, k·p interpolation between the k-points, spin-polarised): 56 s on 4 vCPUs (AMD EPYC)."]}}